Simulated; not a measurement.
{"formula": "Ge3Sb2O9", "space_group": "P6_3/m", "property": "quasiparticle band gap", "method": {"name": "G₀W₀ from r²SCAN, without phonons or spin–orbit coupling, but for the values that name the coupling", "program": "dft", "known_error": "In our tests on 25 oxides such as SnO₂, CaO and LaAlO₃, G₀W₀ from r²SCAN missed 12 measured band gaps by 0.4 eV on average, either way, and lay 0.3 above 13 edges of absorption."}, "notes": ["For the gap with spin–orbit coupling, each band edge is moved as the coupling moves it in r²SCAN.", "Excitons absorb light below this gap: by some tens of meV in a covalent semiconductor, by up to several tenths of an eV in an oxide, and by 1 to 4 eV where molecular ions or separate groups, such as NO₂⁻ or VO₄³⁻, hold them.", "The DFT code gives the quasiparticle levels, and our own scripts extrapolate them in plane waves and k-points and interpolate them onto a denser mesh of k-points.", "Coordinates of k are in the reciprocal axes of the conventional cell."], "structure": {"cell": {"a": 7.061, "c": 9.54}, "sites": [["Ge", "6h", 0.0815, 0.29, 0.25], ["Sb", "4f", "1/3", "2/3", 0.5184], ["O", "6h", 0.2649, 0.1917, 0.25], ["O", "12i", 0.0976, 0.433, 0.0985]], "relaxed_in": "r²SCAN+rVV10", "starting_structure": "a measured one from the Crystallography Open Database"}, "values": {"band_gap_eV": 5.55, "gap_type": "indirect", "valence_top_at": "Γ", "conduction_bottom_at": "K", "least_direct_gap_eV": 5.87, "least_direct_gap_at": "near k = (0.08, 0.27, 0)", "numerical_error_eV": 0.06, "quasiparticle_weight_at_valence_top": 0.79, "quasiparticle_weight_at_conduction_bottom": 0.83, "gap_between_the_same_states_in_r²SCAN_eV": 3.65, "gap_between_the_same_states_with_bare_exchange_eV": 11.5, "band_gap_with_spin_orbit_eV": 5.53, "least_direct_gap_with_spin_orbit_eV": 5.85}, "ground_state": {"method": "r²SCAN+rVV10", "program": "dft", "energy_above_hull_meV_per_atom": 54, "band_gap_eV": 3.61, "band_gap_with_spin_orbit_eV": 3.59, "magnetic_order": "none"}, "notes_on_the_results": {"notes": ["G₀W₀ starts from r²SCAN without rVV10, whose gap on this structure is 3.65 eV.", "On 18 k-points, with the screening and the empty bands cut off at 100 eV, G₀W₀'s gap is an unconverged 5.31 eV. Extrapolating the mesh, from 8 and 18 points, changes that by 0.00 eV. Extrapolating the basis, by runs with harder PAW files and cutoffs of up to 260 eV on a coarser mesh, and by a remainder that is fitted to higher cutoffs in small cells, changes it by +0.24 eV. The numerical error is about ±0.06 eV, mostly from the basis.", "Spin–orbit coupling changes r²SCAN's gap by under 0.02 eV."]}, "run_times": {"this_property": ["G₀W₀@r²SCAN quasiparticle energies with their ground state, 3 runs (28 atoms): from 19 s (2×2×2 k-mesh, 1,061 bands, 100 eV screening cutoff) to 52 s (3 k-points, 2,121 bands, 165 eV screening cutoff) on 16 vCPUs (AMD EPYC), summing to 1.7 min.", "G₀W₀@r²SCAN quasiparticle energies with their ground state, 2 runs (28 atoms, 3 k-points): 28 s (1,061 bands, 100 eV screening cutoff) and 72 s (1,144 bands, 105 eV screening cutoff) on 4 vCPUs (AMD EPYC).", "G₀W₀@r²SCAN quasiparticle energies with their ground state (28 atoms, 3 k-points, 4,060 bands, 260 eV screening cutoff): 61 s on 60 vCPUs (AMD EPYC).", "r²SCAN+rVV10 single point with band energies, 2 runs (28 atoms, 48 k-points): 13 s (bands at 3 k-points) and 15 s (bands at 1 k-point) on 4 vCPUs (AMD EPYC).", "r²SCAN single point (28 atoms, 48 k-points): 13 s on 4 vCPUs (AMD EPYC).", "r²SCAN single point (28 atoms, 108 k-points): 10 s on 16 vCPUs (AMD EPYC).", "r²SCAN single point with band energies, 3 runs (28 atoms, 48 k-points): from 8 s (bands at 14 k-points) to 14 s (bands at 39 k-points) on 16 vCPUs (AMD EPYC), summing to 31 s.", "r²SCAN+SOC single point with band energies (28 atoms, 48 k-points, with a search for the band edges over many further k-points): 24 s on 16 vCPUs (AMD EPYC).", "r²SCAN single point with band energies (28 atoms, 48 k-points, bands at 1 k-point): 15 s on 4 vCPUs (AMD EPYC).", "Together these used 1.9 vCPU-hours."]}}